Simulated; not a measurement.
{"material": "P4₁2₁2 SiO₂(100) on Fm-3m Pd(110)", "what": "A dielectric film's permittivity, and the inverse capacitance of its ideal interface, calculated in r²SCAN+rVV10", "check_against_measurements": "The interface capacitance from this method failed its check against measurements, so it is only an ideal, abrupt interface's and shouldn't be taken for a real device's. On six measured capacitors it did worse than guessing, being about 60 m²/F too low for two of amorphous Al₂O₃, for which sapphire stood in, and from 7 too low to 9 too high for the others. The permittivities were far better than guessing, but also missed the bars that were set beforehand: the static one through a few crystals with soft modes, and the electronic one narrowly.", "cell": {"method": "Both lattices are from r²SCAN+rVV10 in VASP, and the electrode is strained to fit the film. This is the pair's smallest fit, whose faces needn't be those that would grow. The learned potential PET-MAD, with D3's dispersion, relaxed 32 placings and chose the endings and how the two lie. r²SCAN+rVV10 in our DFT code then relaxed the stack to 0.01 eV/Å, within any symmetry that it nearly had, and with the electrode's last 3 Å held where that potential left it. The DFT runs have no spin. It wasn't searched for unstable modes, and nothing tests whether the two would react.", "film": {"bulk_lattice_lengths_A": [4.954, 4.954, 6.855], "atoms": 60, "thickness_between_outer_atoms_A": 22.9, "plane_at_the_interface_before_relaxing": "1 Si and 1 O"}, "electrode": {"bulk_lattice_lengths_A": [3.897, 3.897, 3.897], "atoms": 21, "thickness_between_outer_atoms_A": 8.0, "plane_at_the_interface_before_relaxing": "3 Pd", "strain_in_the_plane": "+3.8% and +1.6%"}, "shortest_distance_across": "2.18 Å, from the electrode's Pd to the film's O"}, "with_frozen_ions": {"method": "r²SCAN+rVV10, with electrons and then holes drawn in by a charged sheet over the film. The ions are frozen.", "program": "our DFT code", "no_value": "The gate changed the filling of the film's own levels by more than our limit, which is 2% of the added carriers, with both electrons and holes. That says nothing of a real stack's leakage, since this functional's gaps are too narrow and the levels may belong to the film's cut faces."}, "bulk_crystal": {"method": "The dielectric response of the film's bulk crystal in r²SCAN+rVV10, along the film's normal, at 0 K and in a fixed cell", "program": "our DFT code", "known_error": "Against measurements, the electronic value was 5% too high on average (41 crystals). The static one was a median of 5% off (43), but up to 60% too high where a mode is soft, and over three times too high in rutile.", "pressure_at_this_lattice_GPa": -0.6, "static_permittivity": 4.1, "electronic_permittivity": 2.25}, "structure": {"about": "As relaxed above. The first 60 atoms are the film's.", "cell_in_the_plane_A": [[4.954, 0.0], [0.0, 6.855]], "symbols": "O Si O O Si O O Si O O Si O O Si O O Si O O Si O O Si O O Si O O Si O O Si O O Si O O Si O O Si O O Si O O Si O O Si O O Si O O Si O O Si O Pd Pd Pd Pd Pd Pd Pd Pd Pd Pd Pd Pd Pd Pd Pd Pd Pd Pd Pd Pd Pd", "positions_A": "1.11 3.49 37.95; 4.09 6.52 37.29; 0.65 6.21 37.49; 3.05 5.40 37.53; 1.53 4.77 37.24; 3.66 1.13 36.89; 1.48 4.69 35.58; 3.51 1.68 35.35; 1.99 2.08 35.05; 4.47 2.92 35.05; 1.05 3.37 34.77; 3.92 0.35 34.50; 1.18 3.75 33.19; 4.06 -0.10 32.94; 0.63 6.32 32.67; 3.10 5.50 32.63; 1.58 5.05 32.34; 3.68 1.20 32.06; 1.44 4.65 30.78; 3.53 1.64 30.51; 2.00 2.08 30.24; 4.48 2.90 30.19; 1.05 3.34 29.90; 3.90 0.35 29.61; 1.21 3.76 28.35; 4.06 -0.09 28.06; 0.63 6.32 27.80; 3.11 5.51 27.73; 1.58 5.06 27.46; 3.69 1.21 27.17; 1.42 4.63 25.91; 3.53 1.63 25.62; 2.01 2.08 25.34; 4.48 2.89 25.28; 1.05 3.34 25.01; 3.90 0.33 24.73; 1.21 3.78 23.47; 4.05 -0.07 23.18; 0.62 6.33 22.88; 3.10 5.53 22.82; 1.57 5.07 22.56; 3.68 1.25 22.33; 1.42 4.61 21.01; 3.54 1.62 20.76; 2.03 2.07 20.43; 4.51 2.85 20.36; 1.07 3.32 20.10; 3.91 0.25 19.97; 1.23 3.78 18.55; 4.08 6.75 18.40; 0.66 6.35 18.10; 3.14 5.50 17.98; 1.61 5.10 17.70; 3.67 1.23 17.61; 1.43 4.79 16.11; 3.48 1.74 16.10; 1.94 2.22 15.95; 4.44 3.08 15.95; 1.00 3.42 15.29; 3.86 0.58 15.04; 3.70 3.81 6.00; 1.23 3.81 7.19; 3.71 3.81 8.61; 1.25 3.80 10.02; 3.75 3.76 11.25; 1.41 3.73 12.94; 3.89 3.65 13.80; 0.40 1.53 6.00; 2.88 1.52 7.19; 0.40 1.52 8.61; 2.88 1.51 9.91; 0.43 1.50 11.23; 2.95 1.39 12.56; 0.63 1.18 13.84; 2.05 6.10 6.00; 4.53 6.09 7.19; 2.06 6.09 8.61; 4.54 6.08 9.90; 2.13 6.01 11.29; 4.71 5.95 12.54; 2.49 5.99 14.04"}, "run_times": ["structure search with the learned potential PET-MAD and D3 (81 atoms): 192 s on 16 vCPUs (Intel Xeon).", "r²SCAN+rVV10 relaxation of the stack in our DFT code (81 atoms): 519 s on 16 vCPUs (AMD EPYC).", "r²SCAN+rVV10 gating of the stack with frozen ions in our DFT code, 2 runs (81 atoms): 324 to 338 s each on 16 vCPUs (AMD EPYC).", "r²SCAN+rVV10 dielectric response of the bulk crystal in our DFT code (12 atoms): 39 s on 16 vCPUs (AMD EPYC)."]}